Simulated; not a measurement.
{"formula": "K2WF6", "space_group": "C2/m", "property": "altermagnetism and spin splitting", "method": {"name": "r²SCAN+U (U = 3 eV on W)", "program": "dft", "known_error": "Its classing of a given order agreed with a second analysis for all 137 antiferromagnets in our tests, so it is as sure as the calculated order and structure."}, "notes": ["In the calculated order, spins are opposed in all of the W–W pairs at 4.46 Å and in none at 5.78 Å. The real crystal's pattern can be another.", "The values leave out spin–orbit coupling.", "The remaining notes are on the crystal's structure and ground state.", "The gap in r²SCAN+U may be too narrow, but a U on Mo or W can also open a gap in a crystal that is really a metal.", "The magnetic orders were compared without spin–orbit coupling, which is strong on W, and can change which is lowest.", "r²SCAN+U can choose the wrong magnetic order, or give one to a crystal that really has none.", "With a U, an order of the d orbitals can distort a crystal far more than it really does."], "caution": "The crystal's structure or ground state is in some doubt; see the notes after the results.", "values": {"is_altermagnet": false, "largest_spin_moment_within_a_sphere_μB": 0.92}, "structure": {"cell": {"a": 10.53, "b": 5.781, "c": 4.458, "beta": 90.06}, "sites": [["K", "4i", 0.3279, 0, 0.7083], ["W", "2a", 0, 0, 0], ["F", "4i", 0.1682, 0, 0.2206], ["F", "8j", 0.0814, 0.2451, 0.7664]], "relaxed_in": "r²SCAN+U (U = 3 eV on W)", "starting_structure": "a calculated one, made by putting other elements into a structure from the Materials Project or the Crystallography Open Database and relaxing it with the learned potential PET-OMat"}, "ground_state": {"method": "r²SCAN+U", "program": "dft", "energy_above_hull_meV_per_atom": 0, "magnetic_order": "antiferromagnetic"}, "notes_on_the_results": {"notes": ["It isn't an altermagnet, since a translation takes one spin's atoms to the other's, which makes the two spins' bands the same at every k-point. None of the orders that were searched is one.", "The remaining notes are on the crystal's structure and ground state.", "The crystal's relaxation began in space group P-3m1 with 9 atoms in the primitive cell, and didn't keep that symmetry.", "The lowest calculated mixture of competing phases rests on the fitted energy of W, with which that metal's compounds are usually off by 0.1 eV for each of its atoms, and seldom by over 0.3. Alloys and other metal-rich compounds of W are left out in r²SCAN+U, and one of them might lower the mixture."]}}